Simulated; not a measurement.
{"formula": "Rh2PdSi2", "space_group": "P4/mbm", "property": "optical response and colour of a metal", "method": {"name": "r²SCAN", "program": "dft", "known_error": "In our tests on 21 metals, its reflectance near 633 nm missed the measured one by 4 percentage points in the median, but by 19 to 28 in copper, TiN and AuAl₂, and in an earlier test by 38 in VN."}, "notes": ["The spectrum is that of independent particles, without local fields or spin–orbit coupling. The free electrons' damping isn't calculated, but taken as 0.1 eV. The transitions between bands are smeared by 0.1 eV, and their lifetimes, which would smooth peaks and dips, are left out.", "A reflectance is a flat surface's at normal incidence, and the colour is that of its mirror reflection in daylight. They and ε are means over polarisations. The film is free-standing and has that mean ε, and the sunlight is AM1.5G. The sphere is far smaller than the wavelength, and a value for a range is a mean over photon energy.", "The lowest plasmon is taken as the first energy at which ε₁ rises through zero with an ε₂ under 2, or under 5 if that zero is sharp. The strongest peak of energy loss can lie far higher. Over 8 eV ε₁ often grazes zero, so the plasmon can be many eV wide, and another zero could have counted. Its energy hasn't been tested against measurement."], "values": {"unscreened_plasma_energy_of_free_electrons_eV": 4.6, "least_unscreened_plasma_energy_over_polarisations_eV": 4.07, "polarisation_of_plasmon_and_onset": "along c", "lowest_plasmon_eV": 21.01, "interband_onset_eV": null, "reflectance_percent": {"450 nm": 37, "550 nm": 35, "633 nm": 50, "650 nm": 53}, "permittivity_at_633_nm": {"ε1": -3.4, "ε2": 9.6}, "interband_ε2": {"0.5 eV": 60, "0.75 eV": 34, "1 eV": 27, "1.25 eV": 25, "1.5 eV": 22, "2 eV": 8.9, "3 eV": 8.8, "5 eV": 9.0}, "plasmonic_quality_−ε1/ε2_at_633_nm": 0.36, "colour_CIELAB": {"L*": 68, "a*": 9, "b*": 1, "C*": 9}, "sunlight_absorbed_by_an_opaque_piece_percent": 45, "daylight_through_a_10_nm_film_percent": 43, "width_of_hyperbolic_range_eV": 0.0, "absorption_of_a_small_sphere_in_water_um2_per_um3": {"400 to 700 nm": 19, "700 to 1350 nm": 6.9}, "mean_interband_ε2_from_800_to_2500_nm": 31}, "structure": {"cell": {"a": 6.922, "c": 2.787}, "sites": [["Rh", "4g", 0.1439, 0.6439, 0], ["Pd", "2b", 0, 0, 0.5], ["Si", "4h", 0.348, 0.848, 0.5]], "relaxed_in": "r²SCAN", "starting_structure": "a calculated one from the Alexandria database"}, "ground_state": {"method": "r²SCAN", "program": "dft", "energy_above_hull_meV_per_atom": 58, "magnetic_order": "none"}, "notes_on_the_results": {"notes": ["The free electrons' plasma energy is 4.60 eV (4.1 across c and 5.5 along c). The plasmon is given for light polarised along c, where the crystal conducts best. That polarisation's ε₁ first rises through zero at 2.07 eV, but with an ε₂ of 4.4 that is too damped to count as a plasmon. With such a loss a zero counts only if its width is under a fifth of its energy, and this one's width is 0.53 eV. The lowest zero that is sharp, or has little loss, is the plasmon at 21.01 eV.", "For light polarised along c, the ε₂ of the transitions between bands is already over 1 at 0.3 eV, the lowest energy that is looked at, so no onset is given. A clear window, in which it stays under 1 just above the plasmon, is looked for only where the plasmon lies under 5 eV.", "At 633 nm, by axis, ε is −4.2 + 12i across c and −1.9 + 4.9i along c. Depending on the polarisation, it reflects 54% across c and 42% along c, a contrast of 12 points.", "Between 0.5 and 5 eV, a small sphere of it in water absorbs with its most prominent peak at 2.00 eV, where its cross-section for each volume is 25 μm² per μm³ and ε is −1.2 + 4.6i for the polarisation that absorbs most. By 5 eV that cross-section has risen further, to 37. The sphere's plasmon needs ε₁ near −3.5 and a small ε₂.", "From 2.08 eV to 2.14 eV, ε₁ is negative for one polarisation and positive for another. But to count as hyperbolic it has to be larger in size than ε₂ in both, and no such range is 0.05 eV wide. Within that stretch it comes nearest at 2.10 eV, where ε is −0.95 + 11i across c and 0.43 + 4.4i along c."]}, "run_times": {"this_property": ["r²SCAN single point with independent-particle optics (10 atoms, 450 k-points, 225-point k-mesh for the optics, 135 bands, k·p interpolation between the k-points): 81 s on 4 vCPUs (AMD EPYC)."]}}